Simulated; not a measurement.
{"formula": "YSe2", "space_group": "P4/nmm", "property": "band gap", "method": {"name": "HSE06, without phonons or spin–orbit coupling", "program": "dft", "known_error": "In our tests HSE06 closed several narrow gaps, of up to 0.3 eV, and an optical one of 0.75 eV. A zero can also be false where the real crystal has a lower symmetry."}, "notes": ["The calculation keeps the crystal's symmetry, so it could miss a gap that needs orbitals or charges to order, or atoms to pair."], "structure": {"origin_choice": 2, "cell": {"a": 4.072, "c": 8.305}, "sites": [["Y", "2c", 0.25, 0.25, 0.2735], ["Se", "2a", 0.75, 0.25, 0], ["Se", "2c", 0.25, 0.25, 0.6305]], "relaxed_in": "r²SCAN", "starting_structure": "a calculated one from the Alexandria database"}, "values": {"band_gap_eV": 0.0}, "ground_state": {"method": "r²SCAN", "program": "dft", "energy_above_hull_meV_per_atom": 43, "band_gap_eV": 0.0, "magnetic_order": "none"}, "notes_on_the_results": {"notes": ["The remaining notes are on the crystal's structure and ground state.", "Another structure of this formula, one built by analogy with a form of PmSe₂, in space group P2_1/c, lies 20 meV per atom below the crystal."]}, "run_times": {"this_property": ["HSE06 single point with band energies (6 atoms, 128 k-points, bands at 3 k-points): 26 s on 16 vCPUs (Intel Xeon)."]}}